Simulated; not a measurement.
{"formula": "SrEu2UO6", "space_group": "P2_1/c", "property": "plasma frequency and Fermi velocity", "method": {"name": "r²SCAN", "program": "The DFT code and BoltzTraP2 26.3.1", "known_error": "In our tests on 28 metals, its plasma frequencies missed the measured ones by 13% in the median and were mostly too high, most of all in the magnets Fe and FeSn, at 1.7 and 2.6 times the measured."}, "notes": ["BoltzTraP2 interpolated the bands from 492 irreducible k-points. The sums over the Fermi surface are at 300 K, without spin–orbit coupling. The plasma frequency is Drude's, unscreened. All electrons are taken to have one mean free path λ, which isn't calculated. Correlations that make electrons heavier are left out.", "In reality an actinide's 5f bands are much changed by spin–orbit coupling and by correlation, which are left out, so these figures are only a rough guide wherever those bands reach the Fermi level.", "r²SCAN puts europium's filled 4f states too high, so the real crystal may be a semiconductor, with no Fermi surface.", "These are the figures of the magnetic order that is given, and can change much with that order.", "The remaining notes are on the crystal's structure and ground state.", "r²SCAN can make the volume of a compound of divalent Eu 5% too small. It also binds trivalent Eu too weakly, by about 0.6 eV for each Eu atom beyond its usual error, in our test against measurement.", "A partly filled 5f shell has several states in r²SCAN, and a calculation can end in one that is up to 0.1 eV per atom above the lowest, with another gap and another ranking of the magnetic orders.", "The ground state's moments on uranium are the spins alone, without the orbital moments that spin–orbit coupling brings. The real moments on uranium, and their order, may be quite different, or they may vanish.", "r²SCAN can give a metal moments that are too large, or that the real one lacks, and can choose the wrong order."], "caution": "Some of these results are doubtful; see the notes after them.", "structure": {"cell": {"a": 5.921, "b": 6.203, "c": 10.386, "beta": 123.88}, "sites": [["Sr", "2a", 0, 0, 0], ["Eu", "4e", 0.222, 0.0466, 0.7321], ["U", "2d", 0.5, 0, 0.5], ["O", "4e", 0.1527, 0.1618, 0.4587], ["O", "4e", 0.231, 0.7202, 0.4015], ["O", "4e", 0.4097, 0.0895, 0.2737]], "relaxed_in": "r²SCAN", "starting_structure": "a guess, made by putting other elements into another crystal's structure, and relaxing or resizing it with learned potentials"}, "values": {"plasma_frequency_eV": 0.27, "rms_fermi_velocity_1e5_m_per_s": 0.17, "resistivity_times_mean_free_path_1e-16_ohm_m2": 126, "lowest_plasma_frequency_eV": 0.18, "highest_plasma_frequency_eV": 0.3, "resistivity_times_mean_free_path_along_best_axis_1e-16_ohm_m2": 93.2, "resistivity_times_mean_free_path_along_worst_axis_1e-16_ohm_m2": 247, "spin_polarisation_of_current_percent": 100}, "ground_state": {"method": "r²SCAN", "program": "dft", "energy_above_hull_meV_per_atom": 36, "magnetic_order": "ferromagnetic", "kind_of_order_is_decided_in_this_method": false}, "notes_on_the_results": {"notes": ["The plasma frequency is 0.18 eV at 3° from the normal to the bc plane and 0.30 across that direction, with a root mean square of 0.27.", "The resistivity times λ is 93.2 × 10⁻¹⁶ Ω m² along b, 112 at 3° from c and 247 at 3° from the normal to the bc plane, with a harmonic mean of 126.", "The mean plasma frequency is 0.27 eV for the majority spin and 0.00 eV for the minority spin, which add in squares. In these sums the two spins have 1.51 and 0.00 states per eV and atom. With one relaxation time, the current's spin polarisation is 100%, in favour of the majority spin.", "A plasma frequency under 0.2 eV may be mostly the k-mesh's noise.", "The remaining notes are on the crystal's structure and ground state.", "Its Eu has a moment of about 6 μB, which marks it as trivalent, or nearly so. The real trivalent ion has no moment in its ground state, since its orbital moment, which is left out here, cancels its spin. r²SCAN also puts its one empty majority-spin 4f level at or just above the Fermi level, which closes any real gap or makes it far too narrow.", "The magnetic order is undecided, since the lowest states are too close to rank with confidence.", "r²SCAN puts europium's filled 4f states too high, which often closes a gap, and then makes its magnetic order unreliable. In that functional the crystal's electrons nearly fill whole bands, so the real one may well be a semiconductor. r²SCAN puts the filled 5f levels of uranium too high and the empty ones too low, which can close a gap, and then makes its magnetic order unreliable. Such salts are usually insulators, so the real crystal may well have a gap."]}, "run_times": {"this_property": ["r²SCAN single point with band energies, 6 runs (20 atoms, 288 k-points, spin-polarised): from 63 s (bands at 246 k-points) to 3.7 min (bands at 320 k-points) on 16 vCPUs, summing to 13 min.", "BoltzTraP2, band interpolation and Boltzmann transport, 3 runs (20 atoms, 14 bands): from 8 s (492 irreducible k-points) to 9 s (194 irreducible k-points) on 4 vCPUs (Intel Xeon), summing to 26 s.", "Together these used 3.6 vCPU-hours."]}}